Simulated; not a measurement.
{"material": "amorphous Si₈₁Y₁₄Al₅ oxynitride with 56% N", "family": "silicate glasses and oxynitrides", "design": {"base": "Si", "second": "Y", "second_percent": 14, "third": "Al", "third_percent": 5, "fourth": null, "fourth_percent": 0, "nitrogen": 56}, "nominal_atomic_percent": {"Al": 2.01, "N": 33.49, "O": 26.32, "Si": 32.55, "Y": 5.63}, "method": "One cell of this glass, which learned potentials quenched from the melt and DFT then relaxed. One cell's values scatter about the glass's. Springs kept the hot anions from pairing. So fast a quench leaves more disorder than a real glass has, and the composition may really crystallise or unmix. VASP then calculated the cells in r²SCAN+rVV10 at one k-point, without spin. A cell counts as relaxed if no force is over 0.15 eV/Å. A learned potential proposes how the ions follow a strain or a field, and directions in which it slides are pinned. That can leave one cell's modulus a fifth too high. The moduli are Voigt's averages, an upper bound. Neighbours are counted within 1.32 times the cation's usual distance to its three nearest anions, and their means are over the cations. The mean bond length averages each kind of bond's median. The formation energy is from the elements' crystals and molecules, whose runs had their own cutoff and k-meshes, with no correction. The electrons' responses are plain r²SCAN's. The spectrum is of independent electrons on a finer mesh, with the empty bands raised by HSE06's shift. Tauc's line is fitted where α is 30,000 to 200,000 per cm, and no gap is given where it ends well below the cells' lowest transitions. The index is at 633 nm, from ε∞ in a finite field, with that spectrum's dispersion.", "check_against_measurements": {"summary": "Against measurements on dense films and bulk glasses of oxides and oxynitrides, this method's mean error, and its root-mean-square error in a change, were: density 1% low and 5% (45 cases); Young's modulus 18% low and 21% (29 cases); index 1% high and 3% (34 cases); dielectric constant κ 3% low and 37% (76 cases); Tauc gap 13% low and 23% (31 cases, and 1 with no value). Over amorphous materials of all sorts, they were 1% high and 2% for 50 bond lengths, and 1% high and 13% for 53 coordination numbers. No formation energy or thermal conductivity was compared.", "properties": {"density": {"bar": "met", "least_change_taken_as_resolved": "12%"}, "Young's modulus": {"bar": "missed, with an error in a change of 21% (23% among films), against a bar of 11% and 64% for predicting no change", "least_change_taken_as_resolved": "26%"}, "refractive index": {"bar": "missed, with an error in a change of 4.1% among films, against a bar of 3.5% and 19% for predicting no change", "least_change_taken_as_resolved": "7%"}, "dielectric constant κ": {"bar": "missed, with an error in a change of 37% (45% among films), against a bar of 15% and 90% for predicting no change", "least_change_taken_as_resolved": "45%"}, "Tauc gap": {"bar": "missed, with an error in a change of 23%, against a bar of 9% and 39% for predicting no change", "least_change_taken_as_resolved": "26%"}, "mean bond length": {"bar": "missed, with an error in a change of 2.7% among films, against a bar of 2% and 22% for predicting no change", "least_change_taken_as_resolved": "4%"}, "mean coordination number": {"bar": "missed, with an error in a change of 13% (15% among films), against a bar of 10% and 69% for predicting no change", "least_change_taken_as_resolved": "17%"}}}, "atoms_in_the_cell": {"Al": 2, "N": 34, "O": 27, "Si": 33, "Y": 6}, "density_g_per_cm3": 3.24, "youngs_modulus_gpa": 153.792, "mean_coordination": 4.317, "mean_bond_length_angstrom": 1.846, "formation_energy_ev_per_atom": -1.977, "static_dielectric_constant": 9.187, "refractive_index": 1.881, "tauc_gap_ev": 4.791, "bulk_modulus_gpa": 109.645, "shear_modulus_gpa": 60.728, "electronic_dielectric_constant": 3.451, "hse06_gap_between_levels_at_gamma_ev": 4.138, "failures": [], "structure_from_the_learned_potential": {"cubic_cell_side_angstrom": 10.751, "positions_angstrom": {"Al": [[1.926, 10.527, 6.143], [1.44, 2.211, 0.12]], "N": [[10.569, 7.402, 7.802], [3.482, 0.267, 7.189], [4.339, 0.111, 10.277], [6.167, 2.916, 3.251], [3.675, 4.688, 2.127], [9.61, 10.419, 8.741], [7.109, 5.321, 4.04], [3.561, 3.06, 8.243], [2.858, 6.887, 7.438], [9.391, 6.14, 5.678], [7.868, 3.928, 6.355], [1.547, 1.214, 9.135], [4.934, 0.854, 4.823], [4.057, 5.625, 9.575], [2.883, 1.975, 1.205], [1.338, 6.992, 5.527], [3.98, 5.918, 4.877], [5.502, 2.648, 0.447], [10.463, 1.424, 0.269], [5.291, 6.777, 2.43], [6.128, 9.736, 6.486], [3.13, 2.803, 3.982], [5.363, 0.691, 2.021], [1.706, 4.059, 10.193], [5.917, 1.604, 7.409], [6.717, 7.718, 4.692], [8.21, 5.84, 8.392], [9.063, 3.914, 3.623], [8.706, 9.927, 0.692], [9.85, 0.039, 3.008], [8.108, 1.829, 1.56], [1.019, 3.805, 1.988], [1.265, 9.394, 7.445], [6.776, 9.47, 9.208]], "O": [[7.583, 3.214, 8.98], [3.321, 8.418, 1.089], [1.296, 6.585, 0.872], [8.52, 1.58, 5.025], [9.085, 8.184, 9.609], [5.588, 7.275, 7.718], [1.761, 1.848, 6.371], [5.798, 4.491, 7.833], [4.921, 3.434, 5.759], [4.648, 9.262, 3.266], [2.206, 4.424, 6.182], [5.801, 8.829, 0.801], [7.422, 4.495, 1.405], [8.038, 7.234, 2.197], [0.751, 8.826, 10.058], [2.636, 7.067, 3.06], [10.06, 5.186, 0.405], [0.163, 5.755, 3.475], [7.048, 10.304, 3.852], [9.883, 2.329, 8.545], [0.567, 3.263, 4.565], [0.91, 8.905, 2.085], [7.986, 8.103, 7.077], [10.289, 8.234, 4.016], [1.361, 10.19, 4.53], [4.266, 8.424, 9.378], [8.753, 9.802, 5.361]], "Si": [[5.347, 9.544, 10.164], [4.861, 2.54, 4.37], [4.765, 8.338, 1.93], [2.017, 7.739, 1.762], [3.885, 5.988, 3.199], [5.128, 3.06, 7.377], [9.282, 0.6, 1.377], [2.62, 1.654, 7.853], [7.475, 4.022, 2.967], [5.422, 10.671, 3.479], [4.158, 6.975, 8.563], [0.276, 9.6, 3.487], [8.52, 4.777, 5.067], [1.319, 7.725, 7.064], [2.002, 3.097, 5.25], [8.397, 9.67, 9.842], [5.118, 0.405, 6.526], [10.523, 1.068, 9.288], [10.71, 4.124, 3.332], [0.883, 4.981, 0.662], [6.916, 6.876, 3.272], [2.736, 3.287, 2.337], [3.056, 4.332, 9.272], [2.669, 5.985, 5.902], [10.638, 6.8, 4.691], [4.405, 1.339, 0.69], [9.058, 6.764, 7.322], [7.528, 4.446, 7.947], [7.24, 9.146, 5.263], [10.521, 8.855, 8.744], [6.44, 2.0, 1.748], [6.587, 8.639, 7.725], [8.647, 0.248, 4.225]], "Y": [[8.85, 3.357, 10.681], [8.224, 1.747, 7.148], [5.364, 4.85, 0.665], [2.521, 9.85, 9.392], [5.907, 5.826, 5.879], [9.654, 7.698, 0.943]]}}, "structure_relaxed_by_dft": {"cubic_cell_side_angstrom": 10.748, "positions_angstrom": {"Al": [[1.929, 10.513, 6.164], [1.427, 2.23, 0.108]], "N": [[10.574, 7.389, 7.817], [3.488, 0.262, 7.191], [4.339, 0.122, 10.271], [6.156, 2.925, 3.243], [3.654, 4.697, 2.115], [9.618, 10.412, 8.741], [7.109, 5.32, 4.037], [3.561, 3.071, 8.237], [2.869, 6.875, 7.431], [9.394, 6.13, 5.69], [7.856, 3.928, 6.355], [1.551, 1.228, 9.133], [4.949, 0.855, 4.818], [4.038, 5.642, 9.583], [2.868, 1.984, 1.193], [1.336, 7.005, 5.532], [3.989, 5.911, 4.873], [5.487, 2.663, 0.446], [10.448, 1.436, 0.25], [5.296, 6.77, 2.429], [6.135, 9.727, 6.481], [3.133, 2.806, 3.982], [5.357, 0.703, 2.011], [1.68, 4.073, 10.178], [5.914, 1.6, 7.407], [6.727, 7.709, 4.697], [8.24, 5.803, 8.43], [9.059, 3.916, 3.622], [8.704, 9.939, 0.69], [9.845, 0.04, 3.001], [8.103, 1.841, 1.558], [1.011, 3.802, 1.982], [1.269, 9.38, 7.472], [6.781, 9.475, 9.198]], "O": [[7.582, 3.175, 8.968], [3.325, 8.403, 1.072], [1.292, 6.589, 0.891], [8.49, 1.584, 5.012], [9.082, 8.174, 9.623], [5.597, 7.268, 7.721], [1.772, 1.837, 6.371], [5.805, 4.497, 7.843], [4.931, 3.433, 5.765], [4.642, 9.259, 3.253], [2.183, 4.428, 6.161], [5.801, 8.825, 0.786], [7.417, 4.493, 1.404], [8.036, 7.235, 2.191], [0.747, 8.814, 10.084], [2.642, 7.079, 3.071], [10.049, 5.211, 0.427], [0.182, 5.732, 3.498], [7.047, 10.296, 3.834], [9.895, 2.326, 8.493], [0.563, 3.221, 4.552], [0.932, 8.927, 2.094], [8.002, 8.076, 7.104], [10.277, 8.218, 3.988], [1.34, 10.172, 4.563], [4.27, 8.447, 9.352], [8.747, 9.806, 5.364]], "Si": [[5.355, 9.561, 10.153], [4.862, 2.543, 4.367], [4.77, 8.327, 1.919], [2.021, 7.745, 1.771], [3.885, 5.985, 3.196], [5.132, 3.062, 7.387], [9.277, 0.614, 1.367], [2.635, 1.651, 7.859], [7.472, 4.02, 2.97], [5.412, 10.673, 3.464], [4.159, 6.984, 8.561], [0.27, 9.599, 3.491], [8.518, 4.773, 5.07], [1.325, 7.714, 7.076], [1.996, 3.087, 5.246], [8.4, 9.667, 9.841], [5.117, 0.402, 6.524], [10.523, 1.075, 9.268], [10.706, 4.104, 3.332], [0.882, 4.984, 0.666], [6.918, 6.871, 3.272], [2.731, 3.285, 2.334], [3.028, 4.359, 9.251], [2.667, 5.988, 5.885], [10.634, 6.795, 4.696], [4.392, 1.349, 0.684], [9.07, 6.739, 7.348], [7.532, 4.428, 7.953], [7.231, 9.149, 5.244], [10.525, 8.848, 8.749], [6.431, 2.011, 1.739], [6.6, 8.631, 7.722], [8.643, 0.252, 4.212]], "Y": [[8.842, 3.392, 10.668], [8.212, 1.729, 7.138], [5.36, 4.865, 0.666], [2.51, 9.846, 9.436], [5.91, 5.818, 5.89], [9.668, 7.678, 0.942]]}}, "run_times": ["melt and quench on the learned potential PET-MAD-S 1.6 (with VASP's single points, to correct its pressure), 6 runs (97 to 102 atoms): 4,097 to 6,505 s each on 4 vCPUs (AMD EPYC, Intel Xeon).", "r²SCAN+rVV10 relaxation in VASP, 6 runs (97 to 102 atoms): 164 to 439 s each on 16 vCPUs (AMD EPYC, Intel Xeon).", "r²SCAN response to a field in VASP, 4 runs (97 to 102 atoms): 636 to 1,501 s each on 16 vCPUs (AMD EPYC, Intel Xeon).", "r²SCAN+rVV10 force constants in VASP, 4 runs (97 to 102 atoms): 346 to 891 s each on 16 vCPUs (AMD EPYC).", "r²SCAN+rVV10 elastic constants in VASP, 6 runs (97 to 102 atoms): 531 to 984 s each on 16 vCPUs (AMD EPYC, Intel Xeon).", "HSE06 levels in VASP, 4 runs (97 to 102 atoms): 83 to 101 s each on 16 vCPUs (AMD EPYC, Intel Xeon).", "r²SCAN optical spectrum in VASP, 4 runs (97 to 102 atoms): 305 to 882 s each on 16 vCPUs (AMD EPYC, Intel Xeon)."]}